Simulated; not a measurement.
{"formula": "NaS2", "space_group": "I-42d", "property": "point defect", "of": {"defect": "As on S's site", "site": ["S", "16e", 0.1171, 0.6468, 0.6483]}, "method": {"name": "r²SCAN supercell at one k-point, searched from several starting structures in PBEsol, corrected for its size, and set against HSE06's band edges", "program": "VASP 6.6.1, with our DFT code for the band edges and the permittivity, and pydefect 0.10.1 for the correction", "known_error": "Twenty-four acceptors' levels were 0.26 eV from measured ones on average, and mostly too deep; formation energies were 0.5 eV off for Schottky and Frenkel pairs, nearly all in halides, and a like calculation of neutral oxygen vacancies was 0.8 eV off."}, "notes": ["Charges from +1 to −1 were calculated, in a supercell of 48 atoms whose images lie 9.6 Å apart. There, at one mean-value k-point, away from Γ, VASP relaxed eleven defect structures with PBEsol, and then, with r²SCAN, the best at each charge that the defect held. A relaxation stops, often at its first step in the second functional, once it is predicted to gain under 4 meV more in the first or 8 meV in the second, and that gain is counted. One that runs out of steps may have up to 50 meV left. The size correction (after Kumagai and Oba) uses a static permittivity of 8.0 to 8.7 by axis. Of two sites it is on the one that is lowest at a charge of −1, by 1.26 eV in PBEsol. Its other charges were started only there, and on another site its levels may differ.", "The remaining notes are on the crystal's structure and ground state.", "The gap in r²SCAN is typically 20 to 30% too narrow, by our tests."], "caution": "Some of these results are doubtful; see the notes after them.", "values": {"host_band_gap_eV": 3.09, "stable_charges": [1, 0, -1], "transition_levels": [{"charges": "+1/0", "above_valence_band_eV": 0.81, "below_conduction_band_eV": 2.28}, {"charges": "0/-1", "above_valence_band_eV": 1.74, "below_conduction_band_eV": 1.35}], "formation_energy_with_fermi_level_at_valence_band_top_eV": {"+1": 0.73, "0": 1.54, "-1": 3.28}, "formation_energy_with_fermi_level_in_mid_gap_eV": 1.54, "growth_for_these_energies": {"favours_the_defect": "most", "chemical_potentials_from_elements_at_0_K_eV": {"As": -1.04, "S": -0.01}, "in_equilibrium_with": ["solid Na₂S₅ from the Materials Project", "solid Na₃AsS₄ (structure by analogy)"]}, "unpaired_electrons": {"+1": 0, "0": 1, "-1": 0}, "capture_of_a_carrier": {"charge_before": -1, "captures": "hole", "zero_phonon_line_eV": 1.74, "relaxation_energy_eV": 0.56, "mean_phonon_energy_meV": 26, "huang_rhys_factor": 21.9, "classical_barrier_to_nonradiative_capture_eV": 0.61, "emission_peak_if_radiative_eV": 1.18, "emission_width_at_300_K_eV": 0.42}}, "structure": {"cell": {"a": 9.622, "c": 11.714}, "sites": [["Na", "8c", 0, 0, 0.1747], ["Na", "8d", 0.2708, 0.25, 0.125], ["S", "16e", 0.0325, 0.2531, 0.2968], ["S", "16e", 0.1171, 0.6468, 0.6483]], "relaxed_in": "r²SCAN", "starting_structure": "a measured one from the Crystallography Open Database"}, "ground_state": {"method": "r²SCAN", "program": "our DFT code", "energy_above_hull_meV_per_atom": 0, "magnetic_order": "none"}, "notes_on_the_results": {"notes": ["Aligned by the mean electrostatic potential, HSE06's valence-band top lies 0.46 eV below r²SCAN's, and its conduction-band bottom 0.33 eV above r²SCAN's, whose gap is 2.31 eV with the supercell's settings. Unless it is said below, a deep level stays put while those edges move, so its depth changes by that edge's shift.", "At a charge of −1, it has 2 S at 2.23 to 2.28 Å, where S had 2 S at 2.07 Å. At a charge of 0, with one unpaired electron and 58% of the atoms' spin on one As, it has 2 S at 2.18 to 2.27 Å, where S had 2 S at 2.07 Å, and lies 0.3 Å off the site. At a charge of +1, it has 3 S at 2.13 to 2.35 Å, where S had 2 S at 2.07 Å, and lies 0.3 Å off the site, and one S atom has moved 0.9 Å towards the defect's site.", "At a charge of −1 the defect can capture a hole from the valence-band top, which frees 1.74 eV. The atoms then move, by 3.7 amu^½ Å in mass-weighted distance, and give 0.56 eV to phonons, so the emission peaks at 1.18 eV. Of that relaxation, 0.20 eV is the correction for the cell's size, mostly for the ions' polarisation beyond it. The motion and its forces are only those within the cell. By the forces that set off that motion, the phonons' mean energy is 26 meV, and so the Huang–Rhys factor is 22. That makes the band 0.28 eV wide at half its height in the cold, and 0.42 eV at 300 K. The two states' parabolas cross 0.61 eV up, which is the classical barrier to capture without light. Any error in HSE06's gap passes into these energies. Stiff modes rule the phonons' mean energy, so the Huang–Rhys factor is a lower bound. The hole is taken from its band's edge, though by this method it first traps itself in this crystal, by 0.40 eV, which would lower the zero-phonon line by as much. In our tests in GaN, this method's emission peaks were 0.15 to 0.9 eV too low.", "Only the nearest neighbours are listed, so longer bonds may be left out. HSE06 often makes so wide a gap too narrow, by a few tenths of an eV or, in the widest, by over 2 eV, so levels may lie further from one edge or both than is given, and one just inside the true gap may be missed. The edges' error also passes into the formation energies of charged states, and of those with a shallow or localised carrier."]}, "run_times": {"this_property": ["Our DFT code, r²SCAN single point (24 atoms, 16 k-points): 11 s on 4 vCPUs (Intel Xeon).", "Our DFT code, HSE06 single point with band energies (24 atoms, 16 k-points, bands at 5 k-points): 3.3 min on 16 vCPUs (Intel Xeon).", "Our DFT code, r²SCAN single point with band energies (24 atoms, 45 k-points, bands at 4 k-points): 13 s on 4 vCPUs (Intel Xeon).", "Our DFT code, r²SCAN DFPT Γ-point phonons, permittivity and Born charges with their ground state (24 atoms, 3×3×3 k-mesh, further k-points of its own for the field's response): 56 s on 16 vCPUs (Intel Xeon).", "pydefect, finite-size charge corrections, 11 runs: 2 s each on 4 vCPUs (Intel Xeon), summing to 22 s.", "Its runs, timed or not, include those on the perfect crystal, and any on an element, but not those behind its hull of competing phases."]}}